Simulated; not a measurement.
{"formula": "Na3ScSb2Te6", "space_group": "C2/m", "property": "effective masses", "method": {"name": "r²SCAN+rVV10 without spin–orbit coupling or phonons, as the bare bands' conductivity masses, averaged over each edge's carriers at 300 K", "program": "The DFT code and BoltzTraP2 26.3.1", "known_error": "In our tests against HSE06 with spin–orbit coupling, r²SCAN's mean masses were 8% off for the electrons of 12 semiconductors and 13% off for the holes of nine, which were mostly too light."}, "notes": ["A carrier's mass is the harmonic mean over directions.", "The distance to the next band is the least at one k-point, among the states within 0.1 eV of the edge.", "Spin–orbit coupling on its heavy atoms can change the masses markedly.", "Coordinates of k are in the reciprocal axes of the conventional cell.", "The remaining notes are on the crystal's structure and ground state.", "The gap in r²SCAN+rVV10 is typically 20 to 30% too narrow, by our tests."], "structure": {"cell": {"a": 7.519, "b": 13.026, "c": 7.829, "beta": 108.68}, "sites": [["Na", "2a", 0, 0, 0], ["Na", "4g", 0, 0.3248, 0], ["Sc", "2d", 0, 0.5, 0.5], ["Sb", "4h", 0, 0.1654, 0.5], ["Te", "4i", 0.2545, 0, 0.7308], ["Te", "8j", 0.2368, 0.3387, 0.7276]], "relaxed_in": "r²SCAN+rVV10", "starting_structure": "a calculated one from the Alexandria database"}, "values": {"electron_mass_mₑ": 0.57, "electron_masses_by_direction_mₑ": {"along b": 0.39, "along a": 0.41, "normal to the ab plane": 3.8}, "electron_density_of_states_mass_mₑ": 2.6, "effective_density_of_conduction_states_at_300_K_per_cm3": 1.1e+20, "conduction_bottom_at": "near k = (0.16, 0.48, −0.16)", "distance_to_the_next_conduction_band_eV": 0.12, "hole_mass_mₑ": 0.32, "hole_masses_by_direction_mₑ": {"at 3° from a": 0.15, "along b": 0.59, "at 3° from the normal to the ab plane": 1.1}, "hole_density_of_states_mass_mₑ": 0.65, "effective_density_of_valence_states_at_300_K_per_cm3": 1.3e+19, "valence_top_at": "zone-boundary point k = (0, 1, 0)", "distance_to_the_next_valence_band_eV": 0.67}, "ground_state": {"method": "r²SCAN+rVV10", "program": "dft", "energy_above_hull_meV_per_atom": 0, "magnetic_order": "none"}, "run_times": {"this_property": ["r²SCAN+rVV10 single point with band energies, 6 runs (12 atoms, 3×3×3 k-mesh): from 13 s (bands at 53 k-points) to 32 s (bands at 273 k-points) on 16 vCPUs, summing to 2.2 min.", "r²SCAN+rVV10 single point with band energies (12 atoms, 3×3×3 k-mesh, bands at 1 k-point): 13 s on 4 vCPUs (Intel Xeon).", "BoltzTraP2, band interpolation and Boltzmann transport (12 atoms, 5 bands, 757 irreducible k-points): 25 s on 4 vCPUs (Intel Xeon).", "Together these used 37 vCPU-minutes."]}}